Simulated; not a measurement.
{"formula": "MoO3", "space_group": "P2_1/c", "property": "phonon spectrum", "method": {"name": "harmonic phonons by finite displacements in r²SCAN", "program": "The DFT code for the forces and phonopy 4.13 for the interpolation, with our own scripts for the force constants and sums", "known_error": "In our tests of r²SCAN on insulators without moments, the highest optical frequency at Γ, without any longitudinal shift, was typically 1.3% from the measured one (91 crystals) and the entropy at 298 K 1.2% (62), with nine in ten within about 6 and 4%, but one soft polar mode was 30% too low."}, "notes": ["The force constants are from frozen waves at 8 distinct wavevectors, on a superlattice that is at least 14 Å across.", "The LO–TO splitting is from Born charges and ε∞ found by perturbation theory with r²SCAN.", "The sums over the modes are given whether or not the crystal survives to each temperature, and leave out anharmonicity and thermal expansion.", "An instability between the calculated wavevectors could be missed, as could a weak one to a uniform strain.", "The Debye temperature is that of a Debye spectrum with the same mean frequency, and can lie far from the usual one, which rests on the sound waves.", "Wavevectors q are in the reciprocal axes of the conventional cell.", "The remaining notes are on the crystal's structure and ground state.", "The gap in r²SCAN is typically 20 to 30% too narrow, by our tests."], "caution": "Some of these results are doubtful; see the notes after them.", "structure": {"cell": {"a": 7.192, "b": 7.62, "c": 10.526, "beta": 131.97}, "sites": [["Mo", "4e", 0.0389, 0.0436, 0.2871], ["Mo", "4e", 0.4589, 0.5349, 0.7083], ["O", "4e", 0.0221, 0.239, 0.7294], ["O", "4e", 0.2073, 0.0139, 0.9976], ["O", "4e", 0.2136, 0.0538, 0.5039], ["O", "4e", 0.284, 0.5351, 0.2835], ["O", "4e", 0.2864, 0.5357, 0.7883], ["O", "4e", 0.4894, 0.739, 0.2071]], "relaxed_in": "r²SCAN", "starting_structure": "a calculated one from the Materials Project"}, "values": {"has_imaginary_modes": false, "highest_frequency_cm-1": 1029, "optical_frequencies_at_gamma_cm-1": [43, 50, 52, 71, 77, 80, 81, 89, 95, 106, 118, 120, 122, 163, 164, 169, 180, 184, 185, 185, 187, 193, 202, 203, 213, 226, 231, 236, 249, 252, 259, 259, 267, 268, 272, 273, 279, 279, 288, 291, 296, 303, 314, 316, 320, 324, 330, 332, 337, 342, 344, 348, 356, 365, 366, 370, 377, 394, 396, 397, 404, 416, 416, 431, 434, 448, 466, 466, 489, 496, 515, 524, 543, 750, 751, 753, 765, 776, 776, 821, 836, 839, 839, 859, 900, 916, 939, 986, 1001, 1003, 1007, 1013, 1029], "frequencies_at_zone_boundary_cm-1": {"q = (0, 0, 1/2)": [40, 40, 55, 55, 59, 59, 100, 100, 106, 106, 119, 119, 123, 123, 134, 134, 148, 148, 153, 153, 166, 166, 192, 192, 201, 201, 205, 205, 222, 222, 229, 229, 250, 250, 256, 256, 273, 273, 277, 277, 284, 284, 290, 290, 294, 294, 312, 312, 331, 331, 342, 342, 354, 354, 362, 362, 366, 366, 383, 383, 392, 392, 394, 394, 406, 406, 432, 432, 459, 459, 486, 486, 503, 503, 533, 533, 753, 753, 768, 768, 778, 778, 820, 820, 884, 884, 894, 894, 981, 981, 1000, 1000, 1000, 1000, 1015, 1015], "q = (0, 1/2, 0)": [42, 42, 49, 49, 57, 57, 108, 108, 113, 113, 124, 124, 132, 132, 137, 137, 150, 150, 156, 156, 173, 173, 193, 193, 200, 200, 214, 214, 219, 219, 238, 238, 250, 250, 259, 259, 266, 266, 272, 272, 276, 276, 295, 295, 299, 299, 317, 317, 331, 331, 338, 338, 346, 346, 362, 362, 369, 369, 386, 386, 395, 395, 404, 404, 408, 408, 418, 418, 462, 462, 484, 484, 508, 508, 529, 529, 754, 754, 768, 768, 830, 830, 848, 848, 863, 863, 883, 883, 977, 977, 981, 981, 1008, 1008, 1018, 1018], "q = (0, 1/2, 1/2)": [47, 47, 49, 49, 96, 96, 100, 100, 116, 116, 124, 124, 141, 141, 149, 149, 158, 158, 161, 161, 175, 175, 185, 185, 204, 204, 208, 208, 224, 224, 225, 225, 235, 235, 240, 240, 256, 256, 260, 260, 283, 283, 285, 285, 303, 303, 309, 309, 326, 326, 328, 328, 369, 369, 370, 370, 377, 377, 388, 388, 392, 392, 394, 394, 407, 407, 411, 411, 475, 475, 476, 476, 518, 518, 520, 520, 758, 758, 762, 762, 854, 854, 856, 856, 870, 870, 876, 876, 996, 996, 996, 996, 1001, 1001, 1001, 1001], "q = (1/2, 0, 1/2)": [65, 65, 74, 74, 86, 86, 122, 122, 129, 129, 141, 141, 152, 152, 158, 158, 169, 169, 174, 174, 177, 177, 208, 208, 223, 223, 231, 231, 235, 235, 241, 241, 242, 242, 264, 264, 267, 267, 279, 279, 295, 295, 307, 307, 310, 310, 337, 337, 346, 346, 355, 355, 359, 359, 372, 372, 380, 380, 381, 381, 387, 387, 399, 399, 403, 403, 414, 414, 423, 423, 450, 450, 668, 668, 703, 703, 729, 729, 752, 752, 783, 783, 837, 837, 848, 848, 904, 904, 941, 941, 994, 994, 1007, 1007, 1022, 1022], "q = (1/2, 0, 0)": [89, 95, 98, 99, 100, 104, 110, 113, 127, 129, 134, 136, 144, 149, 155, 155, 155, 160, 166, 179, 181, 181, 200, 200, 201, 213, 216, 228, 232, 232, 239, 246, 246, 249, 251, 253, 263, 272, 278, 282, 286, 288, 291, 297, 325, 328, 333, 344, 344, 350, 352, 354, 358, 368, 369, 374, 377, 377, 384, 389, 389, 389, 394, 395, 401, 405, 412, 419, 421, 426, 442, 451, 670, 673, 685, 690, 747, 750, 758, 760, 776, 777, 783, 784, 882, 884, 895, 895, 986, 986, 990, 990, 1008, 1009, 1009, 1009], "q = (1/2, 1/2, 1/2)": [93, 93, 96, 96, 107, 107, 114, 114, 127, 127, 132, 132, 142, 142, 146, 146, 159, 159, 163, 163, 189, 189, 208, 208, 219, 219, 219, 219, 241, 241, 242, 242, 255, 255, 255, 255, 264, 264, 281, 281, 290, 290, 294, 294, 325, 325, 326, 326, 349, 349, 351, 351, 360, 360, 370, 370, 383, 383, 384, 384, 392, 392, 396, 396, 406, 406, 406, 406, 435, 435, 441, 441, 676, 676, 684, 684, 719, 719, 727, 727, 837, 837, 839, 839, 870, 870, 874, 874, 977, 977, 980, 980, 1014, 1014, 1015, 1015], "q = (1/2, 1/2, 0)": [95, 95, 99, 99, 109, 109, 111, 111, 125, 125, 130, 130, 134, 134, 148, 148, 164, 164, 176, 176, 186, 186, 207, 207, 212, 212, 223, 223, 229, 229, 235, 235, 250, 250, 251, 251, 269, 269, 272, 272, 279, 279, 290, 290, 323, 323, 329, 329, 355, 355, 360, 360, 363, 363, 369, 369, 373, 373, 385, 385, 392, 392, 398, 398, 402, 402, 410, 410, 434, 434, 441, 441, 684, 684, 688, 688, 701, 701, 708, 708, 855, 855, 856, 856, 868, 868, 873, 873, 998, 998, 999, 999, 999, 999, 1003, 1003]}, "dispersion_cm-1": {"(ζ, 0, 0)": {"ζ = 0": [0, 0, 0, 43, 50, 52, 71, 77, 81, 89, 95, 106, 118, 120, 122, 163, 164, "…", 1001, 1003, 1007, 1013, 1029], "ζ = 1/4*": [50, 64, 84, 86, 93, 95, 101, 106, 112, 113, 120, 124, 140, 147, 148, "…", 1002, 1002, 1006, 1012, 1025], "ζ = 1/2": [89, 95, 98, 99, 100, 104, 110, 113, 127, 129, 134, 136, 144, 149, 155, "…", 990, 1008, 1009, 1009, 1009]}, "(0, ζ, 0)": {"ζ = 0": [0, 0, 0, 43, 51, 52, 71, 79, 80, 81, 89, 98, 106, 118, 120, 122, 164, "…", 1001, 1004, 1007, 1013, 1029], "ζ = 1/4*": [29, 32, 46, 46, 49, 57, 75, 88, 96, 98, 100, 112, 115, 121, 141, "…", 996, 1004, 1010, 1013, 1026], "ζ = 1/2": [42, 42, 49, 49, 57, 57, 108, 108, 113, 113, 124, 124, 132, 132, 137, 137, 150, 150, 156, 156, 173, 173, 193, 193, 200, 200, 214, 214, 219, 219, "…", 883, 883, 977, 977, 981, 981, 1008, 1008, 1018, 1018]}, "(0, 0, ζ)": {"ζ = 0": [0, 0, 0, 43, 50, 52, 71, 77, 80, 81, 89, 95, 106, 118, 120, 122, 163, "…", 1003, 1003, 1007, 1013, 1029], "ζ = 1/4*": [29, 30, 43, 43, 53, 57, 76, 91, 93, 94, 100, 102, 117, 120, 126, "…", 1001, 1002, 1006, 1011, 1025], "ζ = 1/2": [40, 40, 55, 55, 59, 59, 100, 100, 106, 106, 119, 119, 123, 123, 134, 134, 148, 148, 153, 153, 166, 166, 192, 192, 201, 201, 205, 205, 222, 222, "…", 894, 894, 981, 981, 999, 999, 1001, 1001, 1015, 1015]}}, "density_of_states": {"bin_width_cm-1": 100, "percent_of_modes": [6, 19, 21, 21, 9, 2, 2, 5, 7, 5, 4]}, "mean_frequency_cm-1": 406, "mean_frequency_by_element_cm-1": {"Mo": 281, "O": 448}, "debye_temperature_of_the_mean_frequency_K": 780, "widest_gap_cm-1": 21, "branch_groups": [{"branches": 88, "range_cm-1": [0, 916], "kinetic_energy_percent": {"O": 73, "Mo": 27}}, {"branches": 8, "range_cm-1": [937, 1029], "kinetic_energy_percent": {"O": 92}}], "zero_point_energy_meV_per_atom": 75.6, "vibrational_free_energy_meV_per_atom": {"50 K": 75, "100 K": 74, "200 K": 65, "298 K": 50, "600 K": -33, "1000 K": -196}, "vibrational_entropy_J_per_K_mol_atoms": {"50 K": 1.2, "100 K": 4.5, "200 K": 12.1, "298 K": 18.6, "600 K": 33.0, "1000 K": 44.9}, "isochoric_heat_capacity_J_per_K_mol_atoms": {"50 K": 2.6, "100 K": 7.6, "200 K": 14.4, "298 K": 18.1, "600 K": 22.5, "1000 K": 24.0}, "isochoric_specific_heat_at_298_K_J_per_g_K": 0.502, "mean_on_site_force_constant_N_per_m": {"Mo": 737, "O": 264}, "rms_displacement_along_one_axis_at_298_K_Å": null, "rms_displacement_along_one_axis_at_0_K_Å": null, "rms_displacement_by_axis_at_298_K_Å": null}, "measured": ["Measured on MoO3 (Pnma): Debye temperature 340 K (calorimetric, specific heat).", "Measured on MoO3 (Pnma): heat capacity 17.92 cal/(mol K) (298 K).", "Measured on MoO3 (rhombic, Pnma): heat capacity 73.64 J/(mol K) (single crystal, 298.73 K).", "Measured on MoO3 (orthorhombic, Pnma): heat capacity 75 J/(mol K) (298 K).", "Measured on MoO3 (Pnma): highest zone-centre phonon 996 cm⁻¹ (298 K, b_u Mo-O stretch, infrared).", "Measured on MoO3 (Pnma): highest zone-centre phonon 996 cm⁻¹ (298 K, b_u Mo-O1 stretch, infrared spectroscopy).", "Measured on MoO3 (Pnma): highest zone-centre phonon 1004 cm⁻¹ (298 K, b_u Mo-O1 stretch, infrared spectroscopy).", "Measured on MoO3 (orthorhombic, Pnma): standard entropy 77.7 J/(mol K), or 19.4 J/(K·mol of atoms) (298 K).", "Measured on MoO3 (Pnma): standard entropy 18.68 cal/(mol K) (298 K).", "Measured on MoO3 (Pnma): standard entropy 77.72 J/(mol K) (298.15 K, evaluated compilation)."], "ground_state": {"method": "r²SCAN", "program": "dft", "energy_above_hull_meV_per_atom": 0, "magnetic_order": "none"}, "notes_on_the_results": {"notes": ["No mode is imaginary at the wavevectors that were calculated. Between them the interpolation dips to 15i cm⁻¹ in a few modes, which is probably its own error. Calculated directly at q = (1/8, 0, −1/4), where it gave 15i, the lowest mode is 25 cm⁻¹.", "The optical frequencies at Γ are without the shift of the longitudinal modes, which takes none above the highest.", "The zone's boundary is listed only where a wave doubles the cell. The softest mode there has 94% of its kinetic energy on Mo, and moves the atoms mostly along a. Mo moves furthest.", "The displacements are unsettled and may be far off, and the sums at 50 to 200 K are less sure than the rest, since they rest on the longest waves, which the interpolation makes too soft.", "The dispersion's lines are in the reciprocal axes of the conventional cell, and run from Γ up to the wave that doubles the primitive cell. A point with * is interpolated, which is least sure for the lowest branches, and can make a real mode imaginary. At ζ = 0 the longitudinal modes have their shift for that direction. Here the interpolation may well make the lowest modes too soft. Only the lowest and the highest modes are listed, and … stands for the rest."]}, "run_times": {"this_property": ["r²SCAN single point, 244 runs: from 14 s (32 atoms, 64 k-points) to 6.2 min (256 atoms, 12 k-points) on 16 vCPUs (AMD EPYC), summing to 4.5 h.", "r²SCAN DFPT permittivity and Born charges with their ground state (32 atoms, 36 k-points, further k-points of its own for the field's response): 51 s on 16 vCPUs (AMD EPYC).", "phonopy, phonon spectrum and thermal properties from given force constants (32 atoms): 9 s on 4 vCPUs (AMD EPYC).", "phonopy, phonon density of states from given force constants (32 atoms): 5 s on 4 vCPUs (Intel Xeon).", "phonopy, phonon dispersion from given force constants (32 atoms): 2 s on 4 vCPUs (Intel Xeon).", "Together these used 73 vCPU-hours."]}}